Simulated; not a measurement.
{"defect": "a dangling bond on Si, backed by two O and one Si", "passivant": "H", "place": "0.9 Å into the amorphous SiO₂ from interface 1, Si(001) under SiO₂", "stack": "SiO₂ on Si(001) (model 2)", "series": ["one dangling bond's passivants (at H134, a dangling bond on Si, backed by two O and one Si) in a stack of SiO₂ on Si(001) (model 2), by the passivant", "H on the dangling bonds in a stack of SiO₂ on Si(001) (model 2)"], "model": "The clean cell has 257 atoms and is 12.2 × 12.2 Å in the plane. It repeats 18 Å of Si and 12 Å of amorphous SiO₂, with no vacuum. In the plane the Si has r²SCAN's lattice constant (a = 5.444 Å). The film is one small, fully bonded network of about 2.2 g/cm³, which stands in for the glass. The channel's atoms with one, two and three bonds to O number 5, 4 and 3 at interface 1, and 3, 4 and 5 at interface 2. The cell is one of 48 networks that were annealed by switching bonds under a model of springs, with six H atoms on chosen sorts of site. The learned potential PET-MAD relaxed the lowest, and r²SCAN chose among eight for a low energy, a clean gap, a small field in the channel and a usual density. The cell was aged until 47 anneals and pushes with PET-MAD proposed nothing that r²SCAN put 0.01 eV lower. r²SCAN then relaxed its atoms and its period. A real interface has many local structures, and this is only one.", "method": "Plane-wave PAW DFT in our DFT code, with waves that fade out about a cutoff of 510 eV and end at 561, the one k-point (¼, ¼, ¼) and 0.01 eV of Gaussian smearing. The meta-GGA r²SCAN and the screened hybrid HSE06 each relaxed all the atoms, at a fixed lattice. The learned potential PET-MAD, which knows no charge, relaxed 11 starts of the bare defect and 13 with the passivant, and proposed their forms. Rough neutral single points, and then the relaxed states' orbitals, suggested which charges could be stable with the Fermi level between about -1.6 and 2.7 eV on HSE06's scale below. No charge past ±4 was tried, nor past ±2 in a cell that differs from the clean one only by an O atom or an added H. r²SCAN relaxed the likeliest forms, and any that were built by rule, with the charge +1, 0 or −1 when bare and 0 with the passivant. In each charge that the passivated one held, it also relaxed any new form among the lowest two that another learned potential found from those forms and 32 or more distortions. HSE06 relaxed the lowest of them, and further starts. Each charge's lowest state was then solved again with a free spin and a search for lower electronic states. A charge counts only if it stays at the defect, and its periodic images are removed by this study's own solution of Komsa and Pasquarello's model for layered dielectrics. The single points are only of the charges that HSE06 holds. So small a cell can't show a shallow level. A layer's band edges are calculated apart, in the same functional on a k-mesh, and lined up by the potential at its inner atoms. They are the bulk material's, and lack a thin layer's confinement, though a monolayer's are those of the lone sheet. A crystal's have r²SCAN's shift from spin–orbit coupling, which nothing else has, and a glass's lie in the tails of its bands. No energy has vibrations or temperature.", "known_errors": "Against 10 measured activation energies of H₂'s reaction with dangling bonds and of the H's loss, with zero-point terms, HSE06 was 0.35 eV off on average (16% of their size). That missed our marks, but beat predicting no change between like cases. The others' mean misses were: HISS 0.36 eV (17%), r²SCAN 0.39 eV (18%). At the Si and Ge of a channel, its barriers counted from H₂ in the gas were on average 0.33 eV too low (21%), and its energies to free an H atom 0.48 eV too high (18%). Some of the measured barriers count from H₂ dissolved in the oxide, which could move that first error by 0.1 eV (6%) either way. Those are all in Si, SiGe, SiC or SiO₂, and no other material's, passivant's or step's energy was checked. r²SCAN's anharmonic X–H stretches were on average 2.6% from 12 measured ones, some of them on free surfaces. That failed our check, as it did no better between like cases than predicting no change. Against 10 measured levels of dangling bonds at Si and SiC under SiO₂, HSE06 was 0.58 eV off on average (28% of the gap). That failed our check, as it did no better between like cases than predicting no change. On Si its +1/0 levels were on average 0.31 eV too low (28%), and its 0/−1 levels 0.13 eV too high (12%). On SiC those of a C adatom over a second-layer C, which may not be the measured centre, were 2.01 eV too high (62%). Against 46 measured levels of main-group defects in bulk crystals, placed in the middle of such stacks' channels, HSE06 gave a value for 43, and was 0.13 eV off on average (7% of the gap). That missed our marks, but beat predicting no change between like cases. Against 24 measured levels of transition metals placed likewise, HSE06 was 0.18 eV off on average (13% of the gap). That passed our check. Against 9 measured levels in insulators, which are less surely assigned, HSE06 gave a value for 7, and was 0.54 eV off on average (8% of the insulator's calculated gap), mostly too low. That missed our marks, but beat predicting no change between like cases. Against 36 measured valence offsets at insulators, HSE06 was 0.73 eV off on average (36% of their size), mostly too low. That missed our marks, but beat predicting no change between like cases. HSE06's isotropic hyperfine couplings were a median of 22% from 9 measured ones. That missed our marks, but beat predicting no change between like cases. This stack's HSE06 barrier for holes from Si into amorphous SiO₂, as a mean over its interfaces, is 0.73 eV (16%) under the median of 4 laboratories' measurements. This stack's HSE06 barrier for electrons from the valence edge of Si into amorphous SiO₂, as a mean over its interfaces, is 0.51 eV (12%) under the median of 2 laboratories' measurements. A 4×4 k-mesh moved r²SCAN's formation energies of seven defects by up to 0.03 eV (about 1%) in a stack on Si that is 12 Å wide, and a Si vacancy's by 0.18 eV (about 5%) in one of 11 Å. The search for forms had one round unless the method says two, and it can miss a lower one, above all in a glass. After one round, a harder search put some charge over 0.1 eV lower in r²SCAN in 18 of 70 random defects, by 0.55 eV on average (19% of those formation energies) and up to 1.3. After two, a third round did so in 8 of 50 others, by 0.47 eV on average (23% of those formation energies) and up to 1.0. A state with fewer than two unpaired electrons had our DFT code's light search for lower electronic states, and its standard one lowered none of 180 such states. In 139 defects, VASP's r²SCAN levels on the same structures differed by 0.02 eV on average (0.8% of the first layer's HSE06 gap). In 73 cases drawn at random, a wider search from another seed found a passivated form over 0.1 eV lower in r²SCAN for 21, by up to 3.44 eV (74% of its binding energy). In 69 cases, VASP's r²SCAN binding energy on the same structures differed by 0.03 eV on average (0.5%).", "notes": ["The passivated site is the clean stack's own, which was built round this H.", "In each charge the search preferred forms in which the passivant stays as a cap on that atom. One with other bonds can be lower.", "The lone interstitial: In HSE06's charge +1 it brings the new bonds Si45–H258 and Si54–H258. In HSE06's charge −1 it brings the new bond Si54–H258.", "Where a charge has rebonded, that goes into its binding and reaction energies too.", "Bare: In HSE06's charge +1 every held start rebonded, so that the defect left the site at which it was made, or spread into the glass. A level to a charge that stayed includes that rearrangement, which needn't be undone when the carrier returns.", "Bare: In r²SCAN charge 0 lies 1.61 eV lower, by its relaxation alone, once the defect has moved to a site nearby, which isn't counted here.", "Bare: In r²SCAN charge −1 lies 1.92 eV lower, by its relaxation alone, once the defect has moved to a site nearby, which isn't counted here.", "Bare: The defect may have further levels in its own layer's wider gap, since a charge whose orbital lies in the bands of Si can't be kept on it here.", "Bare: At a level outside the gap of Si, one of the two charges would in time give its carrier to those bands. It stays at the defect here, since this thin cell's gap is wider or its own atoms hold it.", "With the passivant: No other charge was run, as no form had an orbital at the defect that could take one in that range. This cell can't show a shallow level.", "With the passivant: The defect may have further levels in its own layer's wider gap, since a charge whose orbital lies in the bands of Si can't be kept on it here.", "The interstitial H that some binding energies count from isn't at the named place in every charge. In HSE06 its charge −1 lies 8.9 Å into the Si."], "conventions": "Edges, levels and orbitals count from each functional's own valence edge of Si, where that layer comes nearest to the bare defect, though a lone interstitial inside that layer counts from the edge at its own place. A built-in field makes that edge vary with depth, which moves any energy that changes the charge. A binding energy is what it takes to remove the passivant, and a reaction energy is negative where passivation gives energy off. An energy at an edge or at mid-gap has the Fermi level there in Si, and each defect in its lowest held charge. Atoms keep their numbers in the clean stack, added ones follow those, and z runs across the layers. Each near atom is at its periodic image nearest the defect, so a bond may cross the cell's edge. An IAO charge is an atom's charge in our DFT code's intrinsic atomic orbitals.", "band_edges_eV": {"HSE06": {"Si": {"valence": 0.0, "conduction": 1.13}, "amorphous SiO₂": {"valence": -3.77, "conduction": 3.71}}, "HISS": {"Si": {"valence": 0.0, "conduction": 1.41}, "amorphous SiO₂": {"valence": -4.25, "conduction": 4.29}}, "TASK": {"Si": {"valence": 0.0, "conduction": 1.0}, "amorphous SiO₂": {"valence": -3.49, "conduction": 5.01}}, "r²SCAN": {"Si": {"valence": 0.0, "conduction": 0.76}, "amorphous SiO₂": {"valence": -3.16, "conduction": 3.2}}, "G₀W₀ from HSE06, in the bulk crystal, on HSE06's scale, with no like correction to the defect's levels": {"known_error": "G₀W₀'s edges aren't shown to be better than the hybrids'. It has no vertex terms or vibrations, its gap of Si is 1.41 eV, or 26% over the 1.12 measured at room temperature, and a start from r²SCAN made seven crystals' gaps 6 to 15% narrower.", "Si": {"valence": -0.55, "conduction": 0.86}}}, "binding_energy_eV": {"against a free H atom": {"with both in charge 0": {"HSE06": 3.73, "HISS": 3.81, "r²SCAN": 3.75}, "at the valence edge": {"HSE06": 1.98, "HISS": 1.85, "r²SCAN": 2.23}, "at mid-gap": {"HSE06": 2.54, "HISS": 2.55, "r²SCAN": 2.6}, "at the conduction edge": {"HSE06": 3.11, "HISS": 3.25, "r²SCAN": 2.98}}, "against interstitial H, as found at one place 7.0 Å into the Si": {"at the valence edge, where HSE06 gives that the charge +1": {"HSE06": 0.55, "r²SCAN": 0.92}, "at mid-gap, where HSE06 gives that the charge +1": {"HSE06": 1.68, "r²SCAN": 1.68}, "at the conduction edge, where HSE06 gives that the charge −1": {"HSE06": 2.08, "r²SCAN": 2.01}}}, "reaction_energy_at_mid-gap_eV": {"exchanging atoms with H₂ molecules": {"HSE06": -0.28, "HISS": -0.29, "r²SCAN": -0.27}}, "effect on the gap of Si": {"bare, it has the charge +1 across the gap, as a fixed charge or an ionised donor; with the passivant, it is neutral across the gap": ["HSE06", "HISS", "r²SCAN"]}, "lowest_held_charges_as_the_Fermi_level_rises_through_that_gap": {"bare": {"HSE06": ["+1"], "HISS": ["+1"], "TASK": ["+1"], "r²SCAN": ["+1"]}, "passivated": {"HSE06": ["0"], "HISS": ["0"], "r²SCAN": ["0"]}}, "charge_transition_levels_eV": {"bare": {"+1/0, which are never the lowest together in HSE06": {"HSE06": 1.75, "HISS": 1.96, "TASK": 1.69, "r²SCAN": 1.53}, "+1/−1": {"HSE06": 1.53, "HISS": 1.82, "TASK": 1.45, "r²SCAN": 1.29}, "0/−1, which are never the lowest together in HSE06": {"HSE06": 1.31, "HISS": 1.68, "TASK": 1.21, "r²SCAN": 1.05}}, "passivated": "No deep level was found."}, "agreement_of_the_functionals": {"spread_of_the_binding_energy_at_mid-gap": "0.06 eV, or 2% of HSE06's binding energy", "all_give_the_reaction_with_the_elements_one_sign": true, "all_give_one_effect_on_the_gap": true}, "bare_at_mid-gap_in_HSE06": [{"charge": "+1", "net_spin_moment_mu_B": 0, "atoms": [{"atom": "Si133", "bonds_angstrom": {"O234": 1.628, "O215": 1.642, "O256": 1.655, "Si126": 2.421}, "bond_angles_degrees": [105.8, 108.0, 109.0, 109.1, 112.2, 112.7], "iao_charge": 1.48, "iao_charge_in_the_clean_stack": 1.17}, {"atom": "Si120", "bonds_angstrom": {"Si109": 2.289, "Si107": 2.32, "Si5": 2.333}, "bond_angles_degrees": [105.5, 121.0, 124.6], "iao_charge": 0.16, "iao_charge_in_the_clean_stack": 0.48}, {"atom": "O256", "bonds_angstrom": {"Si133": 1.655, "Si115": 1.688}, "bond_angles_degrees": [136.8], "iao_charge": -0.89, "iao_charge_in_the_clean_stack": -0.87}], "new_bonds_angstrom": {"Si133–O256": 1.66}, "broken_bonds_angstrom": {"Si120–O256": 3.2}, "largest_move_of_a_host_atom_angstrom": {"within 5 Å": 1.17, "beyond": 0.24}, "localised_orbitals": [{"eV": 0.29, "spin": "both", "filling": 0.0, "share_on_the_near_atoms": 0.5, "largest_shares": {"Si120": 0.41}}], "included_correction_for_periodic_images_eV": 0.01}], "passivated_in_HSE06": [{"charge": "0", "net_spin_moment_mu_B": 0, "atoms": [{"atom": "Si133", "bonds_angstrom": {"H134": 1.48, "O234": 1.637, "O215": 1.645, "Si126": 2.449}, "bond_angles_degrees": [102.8, 105.2, 106.7, 109.3, 115.0, 116.7], "iao_charge": 1.17, "iao_charge_in_the_clean_stack": 1.17}, {"atom": "H134", "bonds_angstrom": {"Si133": 1.48}, "iao_charge": -0.16, "iao_charge_in_the_clean_stack": -0.16}], "distances_across_the_defect_angstrom": {"Si133–H134": 1.48}, "largest_move_of_a_host_atom_angstrom": {"within 5 Å": 0.0, "beyond": 0.0}, "included_correction_for_periodic_images_eV": 0.0, "near_atoms_angstrom": {"Si133": [0.11, -0.41, -0.61], "H134": [-0.11, 0.41, 0.61], "O234": [-0.91, -1.68, -0.46], "O215": [1.66, -0.95, -0.53], "Si126": [-0.43, 1.15, -2.42], "O244": [-0.11, 2.89, 0.29], "Si153": [3.08, -0.18, -0.41], "Si9": [-1.79, -2.45, 0.69], "Si146": [-1.16, 2.8, -0.94], "O211": [2.76, 1.34, -0.8], "O246": [-0.85, -2.83, 1.97], "O243": [-3.1, -1.56, 1.04], "O220": [-2.64, 2.55, -0.32], "Si140": [0.95, 3.82, 1.06], "O256": [0.7, -2.17, -3.54], "O233": [-3.93, 0.91, 1.24], "O200": [2.48, 3.42, 0.68], "O197": [-2.63, 2.88, 2.29], "H141": [0.77, 3.69, 2.51]}}], "hydrogen's_vibrations_in_r²SCAN": {"charge": "0", "stretches_with_only_that_bond's_atoms_moving_per_cm": [{"bond": "Si133–H134", "length_angstrom": 1.481, "with_H": {"harmonic": 2216, "anharmonic_fundamental": 2148}, "with_D": {"harmonic": 1594, "anharmonic_fundamental": 1559}}], "harmonic_modes_of_its_H_with_all_other_atoms_held_per_cm": [807, 840, 2182], "their_zero_point_energy_eV": {"H": 0.237, "D": 0.168}}, "run_times": ["r²SCAN relaxation in our DFT code, 39 runs (256 to 258 atoms): 47 to 490 s each on 16 vCPUs (AMD EPYC).", "search of the defect's forms with the learned potential PET-MAD, 4 runs (256 to 258 atoms): 248 to 336 s each on 16 vCPUs (AMD EPYC, Intel Xeon).", "r²SCAN single point with a search for lower states in our DFT code, 8 runs (256 to 258 atoms): 109 to 255 s each on 16 vCPUs (AMD EPYC).", "r²SCAN rough single points on the proposed forms in our DFT code, 7 runs (256 to 258 atoms): 18 to 130 s each on 16 vCPUs (AMD EPYC).", "r²SCAN relaxation in our DFT code (256 atoms): 20 s on one H200.", "HSE06 relaxation in our DFT code, 8 runs (256 to 258 atoms): 14 to 28 s each on one H200.", "HSE06 single point with a search for lower states in our DFT code, 7 runs (256 to 258 atoms): 31 to 42 s each on one H200.", "HSE06 single point with a search for lower states in our DFT code (256 atoms): 52 s on one H100.", "HISS single point with a search for lower states in our DFT code (256 atoms): 71 s on one H100.", "HISS single point with a search for lower states in our DFT code, 4 runs (256 to 257 atoms): 46 to 67 s each on one H200.", "TASK single point with a search for lower states in our DFT code, 4 runs (256 to 257 atoms): 122 to 213 s each on 16 vCPUs (AMD EPYC).", "relaxations with a learned potential, and not DFT, 7 runs (257 to 258 atoms): 7 to 12 s each on one shared H100.", "r²SCAN displacements of hydrogen in our DFT code (257 atoms): 282 s on 16 vCPUs (AMD EPYC)."]}